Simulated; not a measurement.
{"formula": "Sr2Cu3Si2", "space_group": "C2/m", "property": "plasma frequency and Fermi velocity", "method": {"name": "r²SCAN", "program": "The DFT code and BoltzTraP2 26.3.1", "known_error": "In our tests on 28 metals, its plasma frequencies missed the measured ones by 13% in the median and were mostly too high, most of all in the magnets Fe and FeSn, at 1.7 and 2.6 times the measured."}, "notes": ["BoltzTraP2 interpolated the bands from 1130 irreducible k-points. The sums over the Fermi surface are at 300 K, without spin–orbit coupling. The plasma frequency is Drude's, unscreened. All electrons are taken to have one mean free path λ, which isn't calculated. Correlations that make electrons heavier are left out."], "caution": "The crystal's structure or ground state is in some doubt; see the notes after the results.", "values": {"plasma_frequency_eV": 3.89, "rms_fermi_velocity_1e5_m_per_s": 5.11, "resistivity_times_mean_free_path_1e-16_ohm_m2": 17.9, "lowest_plasma_frequency_eV": 2.86, "highest_plasma_frequency_eV": 4.99, "resistivity_times_mean_free_path_along_best_axis_1e-16_ohm_m2": 11.9, "resistivity_times_mean_free_path_along_worst_axis_1e-16_ohm_m2": 28.4}, "structure": {"cell": {"a": 11.375, "b": 3.981, "c": 7.178, "beta": 122.74}, "sites": [["Sr", "4i", 0.3694, 0, 0.2457], ["Cu", "2a", 0, 0, 0], ["Cu", "4i", 0.1622, 0, 0.415], ["Si", "4i", 0.363, 0, 0.7964]], "relaxed_in": "r²SCAN", "starting_structure": "a calculated one from the Alexandria database"}, "ground_state": {"method": "r²SCAN", "program": "dft", "energy_above_hull_meV_per_atom": 127, "magnetic_order": "none"}, "notes_on_the_results": {"notes": ["The plasma frequency is 4.99 eV along b, 3.51 at 25° from the normal to the ab plane and 2.86 at 3° from [10−1], with a root mean square of 3.89. On their own k-mesh, these sums have 0.43 states per eV and atom at the Fermi level.", "The resistivity times λ is 11.9 × 10⁻¹⁶ Ω m² along b, 20.7 at 20° from [101] and 28.4 at 9° from [10−1], with a harmonic mean of 17.9.", "The remaining notes are on the crystal's structure and ground state.", "The crystal lies 127 meV per atom above another structure of this formula, one from our own calculations in space group R-3m."]}, "run_times": {"this_property": ["r²SCAN single point with band energies, 5 runs (7 atoms, 320 k-points): from 7 s (bands at 148 k-points) to 17 s (bands at 1,130 k-points) on 16 vCPUs (AMD EPYC), summing to 64 s.", "BoltzTraP2, band interpolation and Boltzmann transport, 3 runs (7 atoms, 4 bands): from 6 s (148 irreducible k-points) to 11 s (1,130 irreducible k-points) on 4 vCPUs (AMD EPYC), summing to 24 s.", "Together these used 19 vCPU-minutes."]}}